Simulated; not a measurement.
{"formula": "TiV3W2", "space_group": "P-3m1", "property": "electric field gradients and quadrupole couplings", "method": {"name": "r²SCAN", "program": "dft", "known_error": "In our tests on 74 crystals, 83 quadrupole couplings of various elements lay typically 10% from the measured ones, and within 25% four times in five, though small ones can be far off."}, "notes": ["The gradients are for atoms at rest. Vzz is the tensor's principal value of largest size. A coupling is the size of eQVzz/h, for the isotope's tabulated quadrupole moment Q (Stone, IAEA, INDC(NDS)-0833, 2021). A site's number counts its element's sites in the structure's order.", "Spin–orbit coupling is left out, which can move the gradients at and beside W. In our tests it moved some heavy elements' by next to nothing, and Bi's in Bi₂Se₃ by over half.", "We haven't compared a gradient at W1, W2 and W3 with measurement, so the known error doesn't cover it."], "caution": "Some of these results are doubtful; see the notes after them.", "structure": {"cell": {"a": 5.074, "c": 8.033}, "sites": [["Ti", "2d", "1/3", "2/3", 0.0646], ["V", "6i", 0.1722, 0.8278, 0.7468], ["W", "1a", 0, 0, 0], ["W", "1b", 0, 0, 0.5], ["W", "2d", "1/3", "2/3", 0.441]], "relaxed_in": "r²SCAN", "starting_structure": "a calculated one from the Alexandria database"}, "values": {"sites": {"Ti": {"Vzz_1e21_V_per_m2": 0.85, "asymmetry": 0.0, "isotope": "49Ti", "quadrupole_coupling_size_MHz": 5.05, "highest_NQR_line_MHz": 1.08}, "V": {"Vzz_1e21_V_per_m2": 1.19, "asymmetry": 0.14, "Vzz_axis": "towards a neighbouring W", "isotope": "51V", "quadrupole_coupling_size_MHz": 1.49, "highest_NQR_line_MHz": 0.319}, "W1": {"Vzz_1e21_V_per_m2": 39.5, "asymmetry": 0.0}, "W2": {"Vzz_1e21_V_per_m2": 44.9, "asymmetry": 0.0}, "W3": {"Vzz_1e21_V_per_m2": -0.85, "asymmetry": 0.0}}}, "ground_state": {"method": "r²SCAN", "program": "dft", "energy_above_hull_meV_per_atom": 68, "magnetic_order": "none"}, "notes_on_the_results": {"notes": ["Among the atoms of V, Vzz lies along 3 different directions.", "By Löwdin's projections, V's d orbitals hold 4.01 electrons, and dxy + dx²−y² − (dxz + dyz)/2 − dz² is +0.01, with z along the axis of Vzz. These counts move charge from anions to cations, so they compare only between sites with like neighbours, and to about 0.03 electron. A positive imbalance makes Vzz more positive, but uneven p orbitals, which aren't counted, often outweigh it.", "At Ti, W1, W2 and W3, a coarser mesh of k-points may change the gradient by up to a quarter, or by 0.04 × 10²¹ V/m² where it is small."]}, "run_times": {"this_property": ["r²SCAN single point with electric field gradients (12 atoms, 1,352 k-points): 22 s on 16 vCPUs (Intel Xeon).", "r²SCAN single point with electric field gradients (12 atoms, 600 k-points): 53 s on 4 vCPUs (Intel Xeon).", "r²SCAN single point (12 atoms, 600 k-points): 61 s on 4 vCPUs (Intel Xeon).", "Together these used 13 vCPU-minutes."]}}